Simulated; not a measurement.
{"formula": "Ca3GeAs4", "space_group": "Pnma", "property": "electric field gradients and quadrupole couplings", "method": {"name": "r²SCAN+rVV10", "program": "dft", "known_error": "In our tests on 74 crystals, 83 quadrupole couplings of various elements lay typically 10% from the measured ones, and within 25% four times in five, though small ones can be far off."}, "notes": ["The gradients are for atoms at rest. Vzz is the tensor's principal value of largest size. A coupling is the size of eQVzz/h, for the isotope's tabulated quadrupole moment Q (Stone, IAEA, INDC(NDS)-0833, 2021). A site's number counts its element's sites in the structure's order."], "caution": "Some of these results are doubtful; see the notes after them.", "values": {"sites": {"Ca1": {"Vzz_1e21_V_per_m2": -2.3, "asymmetry": 0.47, "isotope": "43Ca", "quadrupole_coupling_size_MHz": 2.26, "highest_NQR_line_MHz": 0.474}, "Ca2": {"Vzz_1e21_V_per_m2": 3.51, "asymmetry": 0.26, "isotope": "43Ca", "quadrupole_coupling_size_MHz": 3.46, "highest_NQR_line_MHz": 0.736}, "Ge": {"Vzz_1e21_V_per_m2": -2.81, "asymmetry": 0.71, "isotope": "73Ge", "quadrupole_coupling_size_MHz": 13.3, "highest_NQR_line_MHz": 2.13}, "As1": {"Vzz_1e21_V_per_m2": 17.1, "asymmetry": 0.49, "Vzz_axis": "towards a neighbouring Ge", "isotope": "75As", "quadrupole_coupling_size_MHz": 129, "highest_NQR_line_MHz": 66.8}, "As2": {"Vzz_1e21_V_per_m2": 19.3, "asymmetry": 0.25, "Vzz_axis": "towards a neighbouring Ge", "isotope": "75As", "quadrupole_coupling_size_MHz": 145, "highest_NQR_line_MHz": 73.4}, "As3": {"Vzz_1e21_V_per_m2": -22.0, "asymmetry": 0.85, "Vzz_axis": "at 85° to its shortest bond (to Ge)", "isotope": "75As", "quadrupole_coupling_size_MHz": 165, "highest_NQR_line_MHz": 92.0}}}, "structure": {"cell": {"a": 8.044, "b": 10.264, "c": 9.476}, "sites": [["Ca", "4c", 0.1547, 0.25, 0.0871], ["Ca", "8d", 0.0449, 0.5529, 0.3106], ["Ge", "4c", 0.2632, 0.25, 0.5433], ["As", "4c", 0.0249, 0.25, 0.3875], ["As", "4c", 0.1917, 0.25, 0.7845], ["As", "8d", 0.1379, 0.5383, 0.9573]], "relaxed_in": "r²SCAN+rVV10", "starting_structure": "a calculated one from the Alexandria database"}, "ground_state": {"method": "r²SCAN+rVV10", "program": "dft", "energy_above_hull_meV_per_atom": 110, "magnetic_order": "none"}, "notes_on_the_results": {"notes": ["By Löwdin's projections, As1's p orbital along the axis of Vzz holds 1.09 electrons, and the two across it 1.48 each on average; As2's p orbital along the axis of Vzz holds 1.11 electrons, and the two across it 1.46 each on average; As3's p orbital along the axis of Vzz holds 1.52 electrons, and the two across it 1.09 each on average. These counts move charge from anions to cations, so they compare only between sites with like neighbours, and to about 0.03 electron. In our tests such counts followed large changes of a gradient, but not always those of about 10%.", "Where the asymmetry is near 1, Vzz's sign and axis say little.", "The remaining notes are on the crystal's structure and ground state.", "At its size, the gap in r²SCAN+rVV10 is typically 20 to 40% too narrow, by our tests, and can be under half the real one."]}, "run_times": {"this_property": ["r²SCAN+rVV10 single point with electric field gradients (32 atoms, 54 k-points): 32 s on 16 vCPUs (Intel Xeon).", "r²SCAN+rVV10 single point (32 atoms, 54 k-points): 43 s on 16 vCPUs (Intel Xeon).", "Together these used 20 vCPU-minutes."]}}